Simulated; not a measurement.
{"formula": "ScSbTe3", "space_group": "Pnma", "property": "point defect", "of": {"defect": "interstitial Te"}, "method": {"name": "r²SCAN+rVV10 supercell at one k-point, searched from several starting structures in PBEsol, corrected for its size, and set against HSE06's band edges", "program": "VASP 6.6.1, with our DFT code for the band edges and the permittivity, and pydefect 0.10.1 for the correction", "known_error": "This sort of defect wasn't checked systematically, but donors' levels deeper than 0.1 eV were 0.4 eV from measured ones on average, and anion vacancies' 0.6 eV; formation energies were 0.5 eV off for Schottky and Frenkel pairs, nearly all in halides, and a like calculation of neutral oxygen vacancies was 0.8 eV off."}, "notes": ["Charges from 0 to −2 were calculated, in a supercell of 60 atoms whose images lie 10.5 Å apart. There, at one mean-value k-point, away from Γ, VASP relaxed nine defect structures with PBEsol, and then, with r²SCAN+rVV10, the best at each charge that the defect held. A relaxation stops, often at its first step in the second functional, once it is predicted to gain under 4 meV more in the first or 8 meV in the second, and that gain is counted. One that runs out of steps may have up to 50 meV left. The size correction (after Kumagai and Oba) uses a static permittivity of 19 to 35 by axis.", "Each charge's spin was chosen at a k-point that splits degenerate levels, and in PBEsol unless another came close there, so a higher one may be the true one. Only its likeliest places were calculated, so a lower one may have been missed. Only the nearest neighbours are listed, so longer bonds may be left out.", "The remaining notes are on the crystal's structure and ground state.", "Without spin–orbit coupling, a narrow gap in r²SCAN+rVV10 of a compound of Sb, Te, Hg or Tl can be too wide as well as too narrow.", "With spin–orbit coupling a gap in r²SCAN+rVV10 is usually too narrow, so it needn't be nearer the real one than the gap without."], "caution": "The crystal's structure or ground state is in some doubt; see the notes after the results.", "values": {"host_band_gap_eV": 1.15, "stable_charges": [0, -2], "further_charges_may_be_stable": true, "transition_levels": [{"charges": "0/-2", "above_valence_band_eV": 0.8, "below_conduction_band_eV": 0.35}], "formation_energy_with_fermi_level_at_valence_band_top_eV": {"0": 1.91, "-1": 2.8, "-2": 3.52}, "formation_energy_with_fermi_level_in_mid_gap_eV": 1.91, "growth_for_these_energies": {"favours_the_defect": "most", "chemical_potentials_from_elements_at_0_K_eV": {"Te": 0.0}, "in_equilibrium_with": ["the phases into which the crystal would decompose, in its place", "elemental Te"]}, "opposite_growth": {"chemical_potentials_from_elements_at_0_K_eV": {"Te": -0.2}, "in_equilibrium_with": ["the phases into which the crystal would decompose, in its place", "solid Sb₂Te₃ from the Materials Project", "solid Sb₈Te₉"], "adds_to_formation_energy_eV": 0.2}, "capture_of_a_carrier": {"charge_before": -2, "captures": "hole", "zero_phonon_line_eV": 0.72, "relaxation_energy_eV": 0.11, "mean_phonon_energy_meV": null, "huang_rhys_factor": null, "classical_barrier_to_nonradiative_capture_eV": null, "emission_peak_if_radiative_eV": 0.61, "emission_width_at_300_K_eV": 0.18}}, "structure": {"cell": {"a": 10.54, "b": 4.187, "c": 14.708}, "sites": [["Sc", "4c", 0.1518, 0.25, 0.0357], ["Sb", "4c", 0.047, 0.25, 0.6447], ["Te", "4c", 0.1666, 0.25, 0.4688], ["Te", "4c", 0.2885, 0.25, 0.2102], ["Te", "4c", 0.4944, 0.25, 0.6212]], "relaxed_in": "r²SCAN+rVV10", "starting_structure": "a calculated one from the Alexandria database"}, "ground_state": {"method": "r²SCAN+rVV10", "program": "our DFT code", "energy_above_hull_meV_per_atom": 21, "magnetic_order": "none"}, "notes_on_the_results": {"notes": ["Aligned by the mean electrostatic potential, HSE06's valence-band top lies 0.16 eV below r²SCAN+rVV10's, and its conduction-band bottom 0.17 eV above r²SCAN+rVV10's, whose gap is 0.83 eV with the supercell's settings. These values leave out spin–orbit coupling, which narrows the ground state's gap by 0.16 eV. Unless it is said below, a deep level stays put while those edges move, so its depth changes by that edge's shift.", "The level (0/−2) takes more than one electron at once, but there the charge −1 lies 0.08 eV higher, so near that a negative U isn't shown.", "At a charge of −2, it has 1 Sc at 2.93 Å, 1 Sb at 2.93 Å and 5 Te at 3.06 to 3.43 Å. At a charge of 0, it has 3 Te at 2.72 to 3.31 Å and 2 Sc at 2.75 to 3.02 Å, and one Te atom has moved 1.2 Å away from it.", "These energies put the crystal 21 meV per atom above its competing phases of other formulas, which is within the functional's error, so it is taken as level with them, which narrows the chemical potentials' range or fixes them.", "At a charge of −2 the defect can capture a hole from the valence-band top, which frees 0.72 eV. The atoms then move, by 4.4 amu^½ Å in mass-weighted distance, and give 0.11 eV to phonons, so the emission peaks at 0.61 eV. Of that relaxation, 0.03 eV is the correction for the cell's size, mostly for the ions' polarisation beyond it. The motion and its forces are only those within the cell. They relax too little within the cell for the phonons' energy to be told from noise, but by a classical estimate the band is 0.18 eV wide at half its height at 300 K. As it came, that energy is 16 meV, for a Huang–Rhys factor of 7.1, which is only for information. The two states' parabolas cross 0.83 eV up, which is the classical barrier to capture without light. Any error in HSE06's gap passes into these energies. This capture is at the level (−1/−2), 0.72 eV above the valence-band top and 0.43 eV below the conduction-band bottom. That isn't among the levels above, since the state at a charge of −1 misses being stable by 0.08 eV where it comes nearest. In that state, with one unpaired electron and 33% of the atoms' spin on one Te, it has 1 Sc at 2.93 Å, 1 Sb at 3.02 Å and 5 Te at 3.06 to 3.33 Å. With so little relaxation the barrier can't be told from noise either. In our tests in GaN, this method's emission peaks were 0.15 to 0.9 eV too low.", "No run was made at a positive charge, since the search stops where PBEsol shows no level of the defect's own for more holes, so such a state isn't ruled out.", "The remaining notes are on the crystal's structure and ground state.", "The ground state's band edges weren't searched for again with spin–orbit coupling, so its gap with that may be too wide."]}, "run_times": {"this_property": ["Our DFT code, r²SCAN single point, 2 runs (20 atoms): 11 s (16 k-points) and 35 s (60 k-points) on 4 vCPUs.", "Our DFT code, r²SCAN single point with band energies, 2 runs (20 atoms, 48 k-points): 9 s (bands at 12 k-points) and 27 s (bands at 75 k-points) on 16 vCPUs (AMD EPYC).", "Our DFT code, r²SCAN single point with band energies (20 atoms, 32 k-points, bands at 4 k-points): 28 s on 4 vCPUs (Intel Xeon 6975P-C).", "Our DFT code, HSE06 single point with band energies (20 atoms, 24 k-points, bands at 5 k-points): 6.2 min on 32 vCPUs (AMD EPYC).", "Our DFT code, r²SCAN DFPT Γ-point phonons, permittivity and Born charges with their ground state (20 atoms, 48 k-points, 180-point k-mesh for the density and further k-points of its own for the field's response): 19 s on one H100 GPU.", "Our DFT code, r²SCAN DFPT Γ-point phonons with their ground state (20 atoms, 144 k-points): 6.0 min on 16 vCPUs (AMD EPYC).", "pydefect, finite-size charge corrections, 8 runs: 2 to 3 s each on 4 vCPUs, summing to 21 s.", "Its runs, timed or not, include those on the perfect crystal, and any on an element, but not those behind its hull of competing phases."]}}